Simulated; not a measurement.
{"film": "amorphous In–Zn oxide (In:Zn = 2:1)", "defect": "an oxygen vacancy", "method": "Plane-wave PAW DFT in VASP 6.6.1, with the potentials In_d, Ga_d_GW, Zn, O and H, at 450 eV, in a periodic amorphous cell of about 72 metal atoms, made self-consistent at the one k-point (¼, ¼, ¼). Each run begins with a rough one in PBEsol, which in a charged cell gives a BRMIX warning, as it starts from neutral atoms. Every run is a single point at a structure that r²SCAN relaxed in our DFT code, in a cell that a learned potential had quenched. A defect's structure is a minimum from a search about one site. It needn't be the lowest there, nor its charge the stable one. The cell has one defect for about 100 O, and a uniform background cancels any charge. Its O are matched to the perfect film's by the least movement, which also names any vacant site, and a distance from the defect is from the nearest of that site and its H. The O K edge is the absorption of X-rays by one O's 1s electron, in the dipole approximation, as the mean of three polarisations. The cell is made self-consistent, without spin, with a whole 1s electron or half of one taken from that O and from the cell, in the meta-GGA r²SCAN or LAK. With that density held, the empty levels are found at four special k-points. A line's energy is its level, plus the cost in total energy of the whole hole in the same functional, plus one constant for each method, which puts crystalline ZnO's highest peak at 537.6 eV, the median of seven published spectra, which span 1.1 eV. Lines are Gaussians, 1 eV wide at half height, and there are no vibrations or excitations of a second electron. Everything is for 528 to 548 eV. The edge is where the cross-section first reaches 0.25 Mb, the mean energy is weighted by it, and a peak is a maximum that stands out by 3% of the highest. An initial-state shift is the depth of r²SCAN's 1s level with no hole, less the mean in the perfect cell. For that, the levels of the half of the atoms that lie furthest from the defect are aligned with the perfect cell's. The O is the hydroxyl's, or at a vacancy the one within 4 Å whose level the vacancy changes most, up or down. It's compared with the O at the same site of the perfect film. A film's spectrum would be the mean over all its O. The initial-state shifts aren't corrected for the charged defect's periodic images or background. In, Ga and Zn count as bonded to O within 2.65, 2.35 and 2.5 Å, and to H within 2.45, 2.2 and 2.25, and H to O within 1.3.", "film's_making": "The film is modelled by 8 cubic, periodic and stoichiometric cells of 168 atoms, with no surface and no hydrogen of their own. A learned potential cooled each from a melt, at 30 K/ps from 1,900 to 700 K, at no pressure. Most compositions were cooled more slowly, but those like this one then tend to crystallise. r²SCAN relaxed the cells to zero pressure, though a cube keeps a shear stress of about 1 GPa, and aged them: it put a vacancy (neutral, and +2) or a proton at each O, or a hydride beside each metal atom, relaxed, undid that and relaxed again, and kept any form that was over 0.04 eV lower with no O–O or metal–metal bond. A wider search can still find lower ones. A sputtered or ALD film isn't made so, and its structure may differ.", "known_errors": "At three sites in r²SCAN with a whole hole, a 3×3×3 mesh in place of the four k-points changed the cross-section by 1% on average, and moved the edge and peaks by at most 0.1 eV, though a faint peak can come or go. No larger cell was tried, and no second code has repeated a spectrum.", "lab_check": "Six measured peaks of crystalline β-Ga₂O₃, In₂O₃ and Mg(OH)₂ were compared with our nearest ones. On the scale that we had fixed beforehand, from the highest peaks of ZnO and MgO, r²SCAN's with a whole hole were 1.0 eV off on average, or 30% of the peaks' spacing, which misses our bar of 15%. That matched different peaks of MgO, so after seeing the spectra we set the scale here on ZnO alone. On it the miss is 0.5 eV (15%) with a whole hole in either functional, which is no fresh test. Half a hole does as well on the oxides, but gives no separate first peak in the hydroxide. The heights weren't checked, and we found no measured spectrum of a film like these or of a defect.", "series": "O K edges: oxygen vacancies in amorphous In–Zn oxide (In:Zn = 2:1)", "cell": {"name": "cell 3, site 115", "atoms_with_no_defect": "In48 Zn24 O96", "side_Å": 13.03, "film's_density_g/cm³": 6.48}, "charge": "+2", "metals_about_the_vacant_site_in_the_perfect_film": "In3Zn", "atoms_within_4_Å_of_the_defect_or_described_below,_by_their_numbers_in_this_cell,_xyz_in_Å": "the vacant site: 0.00 0.00 0.00; Zn 53: 1.27 -0.48 -1.66; O 122: -0.84 0.61 1.96; O 130: 1.99 1.04 -0.70; In 33: 0.79 -0.82 2.14; In 36: -2.37 0.83 0.00; O 110: -1.23 2.32 -0.72; O 82: -0.16 -2.55 1.27; In 10: 0.66 2.92 -0.21; O 75: -2.82 -1.08 0.59; O 80: 2.09 -2.20 -1.40; O 149: 0.84 -0.47 -3.46; Zn 52: -0.25 2.38 2.79; O 126: 1.41 2.99 1.70; O 114: 2.64 -1.76 2.05; O 88: -3.15 0.76 -2.14; O 93: 1.67 0.66 3.51; Zn 66: 3.01 -2.58 0.26; In 30: -2.03 -0.51 3.39", "about_this_form": ["The film doesn't go back once this defect is undone, so its changes include a lasting rearrangement."], "O": "atom 122", "is": "the most changed O within 4 Å", "neighbours_(and_how_many_O_each_metal_has)": "Zn at 2.04 Å (4 O), In at 2.17 Å (5 O), In at 2.18 Å (5 O), In at 2.50 Å (5 O)", "from_the_defect_Å": 2.21, "in_the_perfect_film": "Zn at 1.98 Å (5 O), In at 2.06 Å (5 O), In at 2.24 Å (6 O)", "moved_from_there_Å": 0.96, "initial-state_shift_in_r²SCAN_eV": 0.41, "of_which_the_change_from_the_perfect_film_eV": 0.55, "absorption_in_the_perfect_film": {"cross-section_in_Mb_at_every_0.5_eV_from_528_eV": {"r²SCAN, whole hole": "0.00 0.00 0.00 0.01 0.03 0.10 0.24 0.44 0.66 0.76 0.74 0.75 0.79 0.83 0.76 0.75 0.72 0.62 0.56 0.56 0.61 0.66 0.63 0.56 0.50 0.42 0.38 0.38 0.38 0.37 0.35 0.32 0.32 0.33 0.33 0.32 0.33 0.34 0.34 0.35 0.37", "r²SCAN, half a hole": "0.00 0.00 0.01 0.03 0.07 0.16 0.29 0.48 0.69 0.79 0.84 0.85 0.87 0.84 0.82 0.91 0.85 0.77 0.76 0.76 0.79 0.79 0.75 0.68 0.59 0.53 0.50 0.50 0.50 0.46 0.41 0.39 0.39 0.38 0.36 0.36 0.36 0.36 0.36 0.38 0.40", "LAK, whole hole": "0.00 0.00 0.00 0.01 0.04 0.12 0.26 0.45 0.65 0.73 0.73 0.76 0.79 0.81 0.74 0.73 0.69 0.59 0.55 0.54 0.58 0.63 0.61 0.54 0.47 0.40 0.37 0.36 0.37 0.37 0.36 0.33 0.32 0.33 0.32 0.31 0.32 0.34 0.34 0.35 0.37"}, "peaks_in_eV_(and_Mb)": {"r²SCAN, whole hole": "534.4 (0.83), 538.5 (0.66)", "r²SCAN, half a hole": "534.0 (0.87), 535.5 (0.91), 538.2 (0.80)", "LAK, whole hole": "534.3 (0.81), 538.6 (0.63)"}, "edge_eV": {"r²SCAN, whole hole": 531.04, "r²SCAN, half a hole": 530.86, "LAK, whole hole": 530.97}, "mean_energy_eV": {"r²SCAN, whole hole": 538.09, "r²SCAN, half a hole": 538.1, "LAK, whole hole": 538.06}}, "absorption_with_the_defect": {"cross-section_in_Mb_at_every_0.5_eV_from_528_eV": {"r²SCAN, whole hole": "0.00 0.00 0.00 0.00 0.02 0.09 0.23 0.55 0.92 0.98 0.83 0.71 0.68 0.75 0.81 0.70 0.55 0.49 0.50 0.53 0.58 0.63 0.61 0.58 0.56 0.56 0.56 0.51 0.44 0.38 0.33 0.30 0.28 0.28 0.28 0.30 0.33 0.33 0.33 0.34 0.35", "r²SCAN, half a hole": "0.00 0.00 0.00 0.02 0.06 0.16 0.34 0.64 0.96 1.10 0.99 0.81 0.75 0.85 0.97 0.83 0.66 0.62 0.63 0.67 0.73 0.72 0.72 0.72 0.70 0.71 0.71 0.63 0.54 0.46 0.40 0.36 0.34 0.33 0.34 0.37 0.38 0.36 0.37 0.38 0.38", "LAK, whole hole": "0.00 0.00 0.00 0.01 0.04 0.11 0.30 0.65 0.93 0.89 0.75 0.68 0.69 0.76 0.80 0.69 0.54 0.45 0.48 0.50 0.55 0.59 0.57 0.55 0.54 0.55 0.55 0.51 0.44 0.38 0.32 0.29 0.28 0.29 0.28 0.30 0.33 0.33 0.33 0.34 0.35"}, "peaks_in_eV_(and_Mb)": {"r²SCAN, whole hole": "532.3 (1.00), 534.9 (0.81), 538.5 (0.63)", "r²SCAN, half a hole": "532.5 (1.10), 535.0 (0.97), 538.1 (0.73)", "LAK, whole hole": "532.1 (0.95), 534.9 (0.80), 538.5 (0.59)"}, "edge_eV": {"r²SCAN, whole hole": 531.03, "r²SCAN, half a hole": 530.79, "LAK, whole hole": 530.91}, "mean_energy_eV": {"r²SCAN, whole hole": 537.97, "r²SCAN, half a hole": 537.96, "LAK, whole hole": 537.93}}, "change_from_the_perfect_film_eV": {"edge": {"r²SCAN, whole hole": -0.01, "r²SCAN, half a hole": -0.07, "LAK, whole hole": -0.06}, "mean energy": {"r²SCAN, whole hole": -0.13, "r²SCAN, half a hole": -0.14, "LAK, whole hole": -0.13}}, "run_times": ["r²SCAN ground state, with core levels and field gradients, in VASP, 2 runs (167 to 168 atoms): 779 to 948 s each on 16 vCPUs (Intel Xeon).", "r²SCAN single point with a core hole, and its absorption at that density, in VASP, 2 runs (167 to 168 atoms): 1,956 to 2,460 s each on 16 vCPUs (AMD EPYC, Intel Xeon).", "r²SCAN single point with half a core hole, and its absorption at that density, in VASP, 2 runs (167 to 168 atoms): 2,012 to 2,521 s each on 16 vCPUs (AMD EPYC).", "LAK single point with a core hole, and its absorption at that density, in VASP, 2 runs (167 to 168 atoms): 1,823 to 2,213 s each on 16 vCPUs (Intel Xeon).", "LAK ground state, with core levels and field gradients, in VASP, 2 runs (167 to 168 atoms): 573 to 663 s each on 16 vCPUs (AMD EPYC)."]}